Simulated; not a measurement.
{"formula": "ZnBeGe2N4", "space_group": "I-4", "property": "point defect", "of": {"defect": "Zn vacancy"}, "method": {"name": "HSE06 supercell at one k-point, with the atoms held where r²SCAN left them after a search in PBEsol, and corrected for its size", "program": "VASP 6.6.1, with our DFT code for the band gap and the permittivities, and pydefect 0.10.1 for the correction", "known_error": "This sort of defect wasn't checked systematically, but donors' levels deeper than 0.1 eV were 0.3 eV from measured ones on average, and anion vacancies' 0.5 eV; it binds localised holes less deeply than our study in r²SCAN, by up to 2 eV in the widest gaps."}, "notes": ["Charges from +4 to −2 were calculated, in a supercell of 80 atoms whose images lie 9.7 Å apart. There, at one mean-value k-point, away from Γ, VASP relaxed 40 defect structures with PBEsol, and then, with r²SCAN, the best at each charge that the defect held. A relaxation stops, often at its first step in the second functional, once it is predicted to gain under 4 meV more in the first or 8 meV in the second, and that gain is counted. One that runs out of steps may have up to 50 meV left. The size correction (after Kumagai and Oba) uses a static permittivity of 9.7 to 9.8 by axis.", "The remaining notes are on the crystal's structure and ground state.", "The gap in r²SCAN is typically 20 to 30% too narrow, by our tests."], "caution": "Some of these results are doubtful; see the notes after them.", "structure": {"cell": {"a": 4.352, "c": 8.648}, "sites": [["Zn", "2a", 0, 0, 0], ["Be", "2c", 0, 0.5, 0.25], ["Ge", "2b", 0, 0, 0.5], ["Ge", "2d", 0, 0.5, 0.75], ["N", "8g", 0.2286, 0.2429, 0.3658]], "relaxed_in": "r²SCAN", "starting_structure": "a calculated one from the Open Quantum Materials Database"}, "values": {"host_band_gap_eV": 3.83, "stable_charges": [4, 3, 2, 0, -1, -2], "transition_levels": [{"charges": "+4/+3", "above_valence_band_eV": 0.04, "below_conduction_band_eV": 3.79}, {"charges": "+3/+2", "above_valence_band_eV": 0.1, "below_conduction_band_eV": 3.72}, {"charges": "+2/0", "above_valence_band_eV": 0.52, "below_conduction_band_eV": 3.31}, {"charges": "0/-1", "above_valence_band_eV": 1.15, "below_conduction_band_eV": 2.68}, {"charges": "-1/-2", "above_valence_band_eV": 1.62, "below_conduction_band_eV": 2.2}]}, "ground_state": {"method": "r²SCAN", "program": "our DFT code", "energy_above_hull_meV_per_atom": 38, "magnetic_order": "none"}, "notes_on_the_results": {"notes": ["VASP then ran HSE06 on eight of the defect's structures and on the perfect cell, with the atoms held. Those are the states that were stable in r²SCAN or might become so, and the hybrid hasn't tested any other charge. The valence-band top is the perfect cell's highest level, moved by r²SCAN's step from its k-point to the true top, and the gap of 3.8 eV is HSE06's by our DFT code.", "As the Fermi level rises through the gap, the defect's charge goes from +4 to +3, then +2, then 0, then −1, then −2. (+4/+3) lies 0.04 eV above the valence-band top and 3.79 eV below the conduction-band bottom. (+3/+2) lies 0.10 eV above the valence-band top and 3.72 eV below the conduction-band bottom. (+2/0) lies 0.52 eV above the valence-band top and 3.31 eV below the conduction-band bottom. It takes more than one electron at once (negative U), and there the charge +1 lies 0.46 eV higher. (0/−1) lies 1.15 eV above the valence-band top and 2.68 eV below the conduction-band bottom. (−1/−2) lies 1.62 eV above the valence-band top and 2.20 eV below the conduction-band bottom.", "Counting from the valence-band top, the study from r²SCAN's energies, in the same gap, has (+2/−1) unsettled at 0.63 eV; (−1/−2) at 1.76 eV. That study's energy at a charge of −1 isn't plain r²SCAN's, whose self-interaction tends to spread a carrier. The trapped hole's energy is taken from its orbital, as calculated in the same structure without that carrier. Not all of that study's levels are settled.", "At a charge of −2, its 4 nearest N (at first 2.00 Å away) move by under 0.05 Å on average. At a charge of −1, with one unpaired electron and 68% of the atoms' spin on one N, its 4 nearest N (at first 2.00 Å away) move about 0.05 Å outwards. At a charge of 0, with two unpaired electrons and 67% of the atoms' spin on two N, its 4 nearest N (at first 2.00 Å away) move about 0.05 Å outwards. At a charge of +2, one N atom nearby moves 2.2 Å, into the empty site, and then has 3 N at 1.53 to 1.61 Å. At a charge of +3, with one unpaired electron and 45% of the atoms' spin on one N, one N atom nearby moves 2.4 Å, into the empty site, and then has 3 N at 1.45 to 1.49 Å.", "At a charge of +3, HSE06 leaves a force of 1.0 eV/Å, net of any in the perfect cell, on an atom, so that state might gain up to some tenths of an eV by relaxing. With self-interaction taken out, the study in r²SCAN traps a hole 1.76 eV from the valence-band top, at a charge of −1. Methods can differ by half an eV or more on such a carrier, even on one structure.", "At a charge of 0 or above, the vacancy's holes can bond the anions around it in many ways. So further starting structures brought those anions together, or moved one towards the empty site. The most promising new structures, if any, were also relaxed in r²SCAN, and count where it finds them clearly lower. A still lower one isn't ruled out. That near the valence-band top, and at so high a charge, (+4/+3) and (+3/+2) may not lie in the gap at all, given the error of the correction for the cell's size.", "Each charge's spin was chosen at a k-point that splits degenerate levels, and in PBEsol unless another came close there, so a higher one may be the true one. At a charge of +2 and +3 it has in effect become N on Zn's site beside a vacancy of N. No barrier to that change was calculated, so a plain vacancy may persist, with other levels. Only the nearest neighbours are listed, so longer bonds may be left out.", "The charge +3 is stable by only 0.03 eV, which is within this method's error, so it may not be stable at all. HSE06 often makes so wide a gap too narrow, by a few tenths of an eV or, in the widest, by over 2 eV, so levels may lie further from one edge or both than is given, and one just inside the true gap may be missed."]}, "run_times": {"this_property": ["Our DFT code, r²SCAN single point (8 atoms, 128 k-points): 4 s on 4 vCPUs (AMD EPYC 9R45).", "Our DFT code, HSE06 single point (8 atoms, 128 k-points): 15 s on 16 vCPUs (AMD EPYC).", "Our DFT code, r²SCAN single point with band energies (8 atoms, 245 k-points, bands at 4 k-points): 8 s on 4 vCPUs (AMD EPYC).", "Our DFT code, r²SCAN DFPT Γ-point phonons, permittivity and Born charges with their ground state (8 atoms, 6×6×6 k-mesh, further k-points of its own for the field's response): 18 s on 16 vCPUs (AMD EPYC).", "pydefect, finite-size charge corrections, 53 runs: 2 to 3 s each on 4 vCPUs, summing to 1.8 min.", "Its runs, timed or not, include those on the perfect crystal, and the semilocal search for the defect's structures."]}}